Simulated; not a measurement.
{"formula": "MgZn2Se3", "space_group": "Cc", "property": "point defect", "of": {"defect": "Mg on Zn's site", "site": ["Zn", "4a", 0.0007, 0.2527, 0.5005]}, "method": {"name": "r²SCAN supercell at one k-point, searched from several starting structures in PBEsol, corrected for its size, and set against HSE06's band edges", "program": "VASP 6.6.1, with our DFT code for the band edges and the permittivity, and pydefect 0.10.1 for the correction"}, "notes": ["An electron that might trap itself beside it wasn't sought. Only the nearest neighbours are listed, so longer bonds may be left out. HSE06 often makes so wide a gap too narrow, by a few tenths of an eV or, in the widest, by over 2 eV, so levels may lie further from one edge or both than is given, and one just inside the true gap may be missed. The edges' error also passes into the formation energies of charged states, and of those with a shallow or localised carrier.", "The remaining notes are on the crystal's structure and ground state.", "The gap in r²SCAN is typically 20 to 30% too narrow, by our tests."], "caution": "Some of these results are doubtful; see the notes after them.", "values": {"host_band_gap_eV": 2.78, "stable_charges": [0], "transition_levels": [], "formation_energy_with_fermi_level_at_valence_band_top_eV": {"0": 0.03}, "formation_energy_with_fermi_level_in_mid_gap_eV": 0.03, "growth_for_these_energies": {"favours_the_defect": "most", "chemical_potentials_from_elements_at_0_K_eV": {"Mg": -1.24, "Zn": 0.0}, "in_equilibrium_with": ["the phases into which the crystal would decompose, in its place", "solid MgSe from the Materials Project", "solid ZnSe from the Materials Project"]}}, "structure": {"cell": {"a": 7.051, "b": 12.238, "c": 7.042, "beta": 109.34}, "sites": [["Mg", "4a", 0, 0.0856, 0], ["Zn", "4a", 0.0007, 0.2527, 0.5005], ["Zn", "4a", 0.0019, 0.4172, 0.0005], ["Se", "4a", 0.37, 0.411, 0.1162], ["Se", "4a", 0.3714, 0.2432, 0.629], ["Se", "4a", 0.3861, 0.0824, 0.1296]], "relaxed_in": "r²SCAN", "starting_structure": "a calculated one from the Alexandria database"}, "ground_state": {"method": "r²SCAN", "program": "our DFT code", "energy_above_hull_meV_per_atom": 13, "magnetic_order": "none"}, "notes_on_the_results": {"notes": ["Charges from +2 to −2 were calculated, in a supercell of 48 atoms whose images lie 10.8 Å apart. There, at one mean-value k-point, away from Γ, VASP relaxed 17 defect structures with PBEsol, and then, with r²SCAN, the best at each charge that the defect held. A relaxation stops, often at its first step in the second functional, once it is predicted to gain under 4 meV more in the first or 8 meV in the second, and that gain is counted. One that runs out of steps may have up to 50 meV left. The size correction (after Kumagai and Oba) uses a static permittivity of 8.4 to 8.5 by axis. Of two sites it is on the one that is lowest at a charge of 0, by 0.01 eV in PBEsol. Its other charges were started only there, and on another site its levels may differ.", "Aligned by the mean electrostatic potential, HSE06's valence-band top lies 0.34 eV below r²SCAN's, and its conduction-band bottom 0.14 eV above r²SCAN's, whose gap is 2.31 eV with the supercell's settings. Unless it is said below, a deep level stays put while those edges move, so its depth changes by that edge's shift.", "The defect is neutral at every Fermi level, with no level in the gap.", "At a charge of 0, it has 4 Se at 2.56 Å, where Zn had 4 Se at 2.46 Å.", "These energies put the crystal 13 meV per atom above its competing phases of other formulas, which is within the functional's error, so it is taken as level with them, which narrows the chemical potentials' range or fixes them.", "With the Fermi level at the valence-band top, the formation energy is 1.37 eV at a charge of +2. By these runs that charge is never stable, and in a larger cell the defect may not keep it."], "on_the_method": {"known_error": "This sort of defect wasn't checked systematically, but donors' levels deeper than 0.1 eV were 0.4 eV from measured ones on average, and anion vacancies' 0.6 eV; formation energies were 0.5 eV off for Schottky and Frenkel pairs, nearly all in halides, and a like calculation of neutral oxygen vacancies was 0.8 eV off."}}, "run_times": {"this_property": ["Our DFT code, r²SCAN single point (12 atoms, 36 k-points): 13 s on 4 vCPUs (AMD EPYC).", "Our DFT code, HSE06 single point (12 atoms, 36 k-points): 69 s on 16 vCPUs (AMD EPYC).", "Our DFT code, r²SCAN single point with band energies (12 atoms, 4×4×4 k-mesh, bands at 4 k-points): 18 s on 4 vCPUs (AMD EPYC).", "Our DFT code, r²SCAN DFPT Γ-point phonons, permittivity and Born charges with their ground state (12 atoms, 60 k-points, 5×5×5 k-mesh for the density and further k-points of its own for the field's response): 1.8 min on 16 vCPUs (AMD EPYC).", "pydefect, finite-size charge corrections, 16 runs: 2 to 4 s each on 4 vCPUs (AMD EPYC), summing to 47 s.", "Its runs, timed or not, include those on the perfect crystal, and any on an element, but not those behind its hull of competing phases."]}}